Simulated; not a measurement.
{"fragment": "TaCp2N", "formula": "TaC10H10N", "abbreviations": {"Cp": "cyclopentadienyl, C5H5"}, "face": "ε-TaN(10-11)", "about": "Part of a network of reactions for the thermal atomic layer deposition of TaN on itself. The slab was cut from the crystal at rev-vdW-DF2's lattice (a = 5.210, c = 2.913 Å), and is 9.2 Å thick, with its lowest 58% of atoms held and N outermost. In rev-vdW-DF2 it had the lowest surface energy of 12 endings with the film's own formula, of 4 low-index faces that aren't polar, each in its smallest cell. In rev-vdW-DF2's tests of this slab with Cl, CO and an adatom, a finer k-mesh than the energies' moved an energy of adsorption by up to 0.02 eV (0.7%), a wider cell (where the site was the same) by 0.006 eV (0.3%), and more held layers by 0.03 eV (1.1%), where the percentages are of those energies' mean size. Vibrations are taken on a rigid slab, so by the reduced mass the stretch of a bond to one of its N, other than H's, can be a quarter or more too low. The film is taken to be this form of the crystal, though it may grow in another, or be amorphous.", "method": "Plane-wave PAW DFT. rev-vdW-DF2 made the structures and vibrations, from starts that learned potentials proposed, and r²SCAN+rVV10, optB88-vdW and RPBE are single points on those structures. optB88-vdW is close kin to rev-vdW-DF2, so their agreement shows little, and RPBE has no dispersion, so it binds large fragments too weakly. A star marks what is adsorbed. Each fragment is alone in its cell on a clean face, where a film that grows is crowded and rough. Energies are electronic, with no zero-point energy unless they say so. The slab is Ta84N84, with its lowest 98 atoms held, in a cell of 1.96 nm² by 27.5 Å, with a dipole correction. Its k-mesh is 2×2 shifted for structures and 2×2 shifted for energies, which are extrapolated from a Gaussian smearing of 0.2 eV. Each energy had a search for lower electronic states. rev-vdW-DF2's also tested for a magnet, and the other methods have spin only where it found one. Free molecules and solids were relaxed in rev-vdW-DF2 too, in cells and meshes of their own, and each method has one cutoff for them and the slab. Atoms count as bonded within 1.22 times the sum of their covalent radii plus 0.1 Å, and hollows of different stacking aren't told apart. Wavenumbers are with the slab held still, so by the reduced mass the stretch of a bond to one of its atoms is too low, by up to about half where that atom is much the lighter.", "search": "The learned potential PET-MAD relaxed 112 starts, which were made by docking it at random sites. It then tried 96 changes to the lowest. Another learned potential relaxed 144 more starts. DFT relaxed 5 of the proposed structures. Its state came from none of those searches' starts, but from a second search or a saddle's descent.", "known_errors": ["Against 9 binding energies of H, O and small molecules on Ru, Rh and Ir, derived from measurements, the mean absolute error was 0.33 eV (29% of the mean size) in rev-vdW-DF2, 0.49 (43%) in r²SCAN+rVV10, 0.33 (29%) in optB88-vdW and 0.29 (25%) in RPBE. In rev-vdW-DF2, all of them were too strong. RPBE's error is mostly that of NH₃ and two alkanes, which it binds too weakly or not at all. In rev-vdW-DF2, 7 differences between them of over 0.2 eV (0.61 on average) were 25% off, and 100% had the right sign. So rev-vdW-DF2 missed our pass mark (0.2 eV and 25%, with differences under 50% off and 85% right in sign). Trends between faces are barely tested. No measured case had a halogen, a precursor or a large ligand, or was on Mo or a compound.", "In all 26 whole reactions that were checked against tabulated enthalpies (of metal halides, carbonyls and RuO₄), all four methods put the way from the gaseous precursor to the film too far uphill, by a mean 1.6 to 1.9 eV a molecule (47% to 57% of the mean size). Their spread doesn't show this error, and how it's shared among the steps is unknown.", "A random 75 early fragments were searched again, about three times as hard and from another seed. In rev-vdW-DF2 that found a state over 0.1 eV lower (3% of a mean formation energy) in 6 of them, by at most 0.8 eV. The larger ones among them had had about 50 to 65 starts on PET-MAD, where later ones have 112."], "first_starts_that_became_something_else_on_PET-MAD": {"Ta(cyclo[CCHCHCHCH])CpN* + H*": 5, "TaCpN* + (Cp)*": 2, "Ta(cyclo[CH(N)CHCHCHCH])(Cp)*": 1, "TaH(cyclo[CCHCHCHCH])CpN*": 1, "others": 1}, "formation_energy_eV": {"reaction": "Ta(solid) + 10 CH4(g) + NH3(g) → TaCp2N* + 16.5 H2(g)", "rev-vdW-DF2": 6.97, "r²SCAN+rVV10": 8.0, "optB88-vdW": 6.74, "RPBE": 10.66, "range": "3.92 eV, 48% of their mean size (1.26 eV without RPBE)", "signs": "agree"}, "in_rev-vdW-DF2": {"bonded": "Ta to 1 N and 2 Ta; C to 1 Ta (×4); H to 1 Ta; C to 2 Ta; N to 2 Ta", "bonds_to_the_slab_Å": {"Ta1–N(s)": [1.99], "Ta1–Ta(s)": [2.91, 3.0], "C10–Ta(s)": [2.52], "H11–Ta(s)": [2.21], "C12–Ta(s)": [2.34], "C14–Ta(s)": [2.38], "C16–Ta(s)": [2.68], "C20–Ta(s)": [2.33, 2.71], "N22–Ta(s)": [2.05, 2.24]}, "own_bonds_Å": {"Ta1–C2": 2.38, "Ta1–C4": 2.51, "C2–C4": 1.42, "Ta1–C6": 2.55, "C4–C6": 1.42, "Ta1–C8": 2.49, "C6–C8": 1.42, "Ta1–C10": 2.33, "C2–C10": 1.46, "C8–C10": 1.44, "C12–C14": 1.45, "C14–C16": 1.4, "Ta1–C18": 2.32, "C16–C18": 1.51, "C12–C20": 1.51, "C18–C20": 1.56, "Ta1–N22": 1.92}, "bader_charge_e": -1.34, "bader_charges_e": {"Ta1": 1.96, "C2": -0.17, "C4": -0.14, "C6": -0.12, "C8": -0.14, "C10": -0.35, "C12": -0.32, "C14": -0.15, "C16": -0.13, "C18": -0.29, "C20": -0.35, "N22": -1.5}, "work_function_eV": {"clean": 4.27, "with_it": 3.75}, "d_band_centre_of_the_bonded_atoms_when_clean_eV": 0.88, "largest_move_of_a_slab_atom_Å": 0.2, "wavenumbers_cm-1": "59 70 113 115 137 148 167 182 202 251 256 287 291 300 325 383 409 485 564 579 617 694 745 753 776 780 791 802 806 823 826 847 880 886 906 913 932 957 971 1009 1032 1037 1051 1055 1077 1092 1106 1156 1205 1228 1288 1322 1353 1400 1403 1409 2513 2779 2795 3059 3079 3112 3128 3136 3136 3149", "poses_and_their_eV_above_it_on_the_structures_mesh": [["Ta to 1 N and 2 Ta; C to 1 Ta (×4); H to 1 Ta; C to 2 Ta; N to 2 Ta", 0.0], ["Ta to 1 N and 2 Ta; C to 1 Ta (×2); H to 1 Ta; N to 2 Ta", 0.32], ["Ta to 1 N and 2 Ta; C to 1 Ta (×2); N to 2 Ta", 0.44], ["Ta to 1 N and 2 Ta; C to 1 Ta; H to 1 Ta; N to 2 Ta", 0.7]], "structure_Å": "Ta1 0.00 0.00 1.55; C2 -1.07 -1.86 2.58; H3 -2.07 -2.11 2.22; C4 -0.75 -1.05 3.70; H5 -1.47 -0.57 4.36; C6 0.66 -0.98 3.81; H7 1.21 -0.42 4.56; C8 1.24 -1.77 2.79; H9 2.30 -1.93 2.60; C10 0.18 -2.29 1.96; H11 0.30 -3.24 1.34; C12 3.87 2.58 1.36; H13 4.93 2.58 1.60; C14 2.96 3.54 1.95; H15 3.22 4.55 2.23; C16 1.67 3.00 2.04; H17 0.82 3.58 2.41; C18 1.72 1.49 2.01; H19 1.95 1.23 3.07; C20 3.04 1.33 1.18; H21 3.62 0.41 1.45; N22 -1.40 0.94 0.64; Ta(s) -0.26 0.70 -1.27; Ta(s) 0.65 -2.08 -0.51; N(s) 1.23 -0.18 -0.01; Ta(s) 2.63 3.48 -0.41; Ta(s) 3.03 0.18 -0.85; Ta(s) -2.95 1.68 -0.47"}, "notes_on_the_results": {"doubts": ["It has a ring that lies on the slab, and holds its Ta by only one carbon, so it's well on the way to splitting."]}, "run_times": ["a search for a fragment's poses with the learned potential PET-MAD (190 atoms): 2,059 s on 16 vCPUs (Intel Xeon).", "relaxations with a learned potential, and not DFT (190 atoms): 48 s on one shared H100.", "rev-vdW-DF2 relaxation of a slab, 6 runs (168 to 190 atoms): 202 to 4,094 s each on 16 vCPUs (Intel Xeon).", "a run of the DFT code that needed more memory, 2 runs (168 to 190 atoms): 312 to 400 s each on 16 vCPUs (AMD EPYC).", "rev-vdW-DF2 single point on a slab, with a search for lower electronic states, 2 runs (168 to 190 atoms): 647 to 890 s each on 32 vCPUs (AMD EPYC).", "r²SCAN+rVV10 single point on a slab, with a search for lower electronic states, 2 runs (168 to 190 atoms): 1,000 to 1,011 s each on 16 vCPUs (Intel Xeon).", "optB88-vdW single point on a slab, with a search for lower electronic states, 2 runs (168 to 190 atoms): 496 to 512 s each on 16 vCPUs (Intel Xeon).", "RPBE single point on a slab, with a search for lower electronic states, 2 runs (168 to 190 atoms): 266 to 431 s each on 16 vCPUs (AMD EPYC, Intel Xeon).", "rev-vdW-DF2 single point on a slab, with a search for lower electronic states (168 atoms): 192 s on 16 vCPUs (AMD EPYC).", "rev-vdW-DF2 force constants of an adsorbate by finite differences in the DFT code, 4 runs (190 atoms): 3,173 to 4,937 s each on 16 vCPUs (AMD EPYC)."]}